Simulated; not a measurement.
{"formula": "CuPdZr2F11", "space_group": "C2/m", "property": "electronic permittivity and Born charges", "method": {"name": "HSE06 perturbation theory, with the ions held, on the structure from r²SCAN, in its magnetic order and averaged over that order's domains", "program": "dft", "known_error": "In our tests of HSE06 on 15 magnetic insulators, beside four in which it gave no value or didn't finish, the electronic permittivity was typically 6% from the measured one, and no crystal's mean error was much over 10%, except in two compounds of Eu, whose values were 20 and 51% too high, but no tested crystal had a moment on a 4d or 5d metal."}, "notes": ["HSE06, or a U, can also open a gap in a crystal that is really a metal, and an insulator's response then doesn't apply to it.", "The indices and the reflectance, at normal incidence, hold well below the gap and above the vibrations, and the polarisability is by Clausius and Mossotti's relation. A single permittivity is a mean over directions, and the single index and the reflectance follow from the mean electronic permittivity. The principal indices are listed lowest first, and the birefringence is their spread.", "Tensors have x along a and y in the plane of a and b, and a Born tensor is that of the atom at its site's listed position, with a row for each direction of the field. An element's sites are numbered in the structure's order.", "The structure's stability wasn't tested in HSE06.", "The remaining notes are on the crystal's structure and ground state.", "Without a U, r²SCAN can turn an insulating oxide or halide with moments into a metal.", "r²SCAN can give a metal moments that are too large, or that the real one lacks, and can choose the wrong order."], "caution": "Some of these results are doubtful; see the notes after them.", "values": {"electronic_permittivity": 4.16, "refractive_index": 2.04, "principal_refractive_indices": [1.591, 1.602, 2.715], "birefringence": 1.124, "reflectance_below_the_gap": 0.117, "electronic_polarisability_Å3_per_formula_unit": 27.0, "electronic_permittivity_tensor": [[6.44, 0, 1.9], [0, 2.53, 0], [1.9, 0, 3.5]], "born_charges_e": [{"site": "Cu", "mean": 1.13, "tensor": [[1.01, 0, 0.02], [0, 1.48, 0], [-0.05, 0, 0.91]]}, {"site": "Pd", "mean": 2.69, "tensor": [[2.63, 0, 0.34], [0, 2.64, 0], [0.25, 0, 2.79]]}, {"site": "Zr", "mean": 4.97, "tensor": [[4.97, 0, 0.07], [0, 5.0, 0], [-0.01, 0, 4.94]]}, {"site": "F1", "mean": -1.28, "tensor": [[-0.88, 0, 0.75], [0, -0.68, 0], [0.71, 0, -2.29]]}, {"site": "F2", "mean": -1.25, "tensor": [[-0.93, 0, 0.56], [0, -1.24, 0], [0.59, 0, -1.58]]}, {"site": "F3", "mean": -1.09, "tensor": [[-1.73, 0, -0.57], [0, -0.65, 0], [-0.56, 0, -0.9]]}, {"site": "F4", "mean": -1.37, "tensor": [[-2.41, 0, -1.0], [0, -0.58, 0], [-0.88, 0, -1.11]]}, {"site": "F5", "mean": -1.26, "tensor": [[-0.64, -0.27, 0.19], [-0.26, -2.12, 0.6], [0.2, 0.59, -1.03]]}]}, "structure": {"cell": {"a": 9.119, "b": 6.835, "c": 7.897, "beta": 116.16}, "sites": [["Cu", "2a", 0, 0, 0], ["Pd", "2c", 0, 0, 0.5], ["Zr", "4i", 0.4856, 0, 0.2251], ["F", "2d", 0, 0.5, 0.5], ["F", "4g", 0, 0.3306, 0], ["F", "4i", 0.2384, 0, 0.0981], ["F", "4i", 0.2737, 0, 0.6495], ["F", "8j", -0.0181, 0.2114, 0.2844]], "relaxed_in": "r²SCAN", "starting_structure": "a calculated one from the Open Quantum Materials Database"}, "ground_state": {"method": "r²SCAN", "program": "dft", "energy_above_hull_meV_per_atom": 99, "magnetic_order": "ferromagnetic", "kind_of_order_is_decided_in_this_method": false}, "notes_on_the_results": {"notes": ["The crystal has no gap in r²SCAN, and a separate run found one of 0.32 eV in HSE06.", "Where the gap without exact exchange is narrow or closed, as it is here, HSE06's electronic permittivity can be far off.", "The remaining notes are on the crystal's structure and ground state.", "The magnetic order is undecided, since the lowest states are too close to rank with confidence.", "The ground state's Fermi level lies about 0.2 eV above a gap of about 0.7 eV, with 1 electron between them for every 15 atoms, and about 0.6 eV below a gap of about 1.6 eV, with 2 holes between them for every 15 atoms."]}, "run_times": {"this_property": ["HSE06 single point (15 atoms, 48 k-points, spin-polarised): 1.7 min on 16 vCPUs (Intel Xeon).", "HSE06 DFPT permittivity and Born charges with their ground state (15 atoms, 48 k-points, further k-points of its own for the field's response, spin-polarised): 59 min on 32 vCPUs (Intel Xeon).", "Together these used 32 vCPU-hours."]}}